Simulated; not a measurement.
{"formula": "NiPt", "space_group": "P4/mmm", "property": "core-level shift in X-ray photoemission", "of": {"line": "Pt 4f", "reference": "platinum, in space group 225"}, "method": {"name": "r²SCAN without spin–orbit coupling, with a core electron lifted to the Fermi level on one atom in a supercell of 32 atoms, and the valence electrons relaxed (ΔSCF). Our own script subtracts the reference crystal's result", "program": "VASP 6.6.1", "known_error": "Our only tests on magnets were ten lines of Fe, Co, Ni, NiO, Co₃Sn₂S₂, CuBi₂O₄ and VN (to which r²SCAN gives moments), of which divalent Cu's lay 1.5 eV below the measured one, and the others from 0.7 below to 0.4 above, while in ionic oxides without moments most lines were about 1 eV too high."}, "notes": ["A positive shift is a higher binding energy than the reference's. The initial-state part is from the level's depth in the ground state, and the screening part is positive where the hole is screened less well than in the reference. Satellites, vibrations and surfaces are left out.", "The level's depth is from the crystal's own cell, and the screening part from two runs of the supercell with the same settings, with the hole and without. There the hole's atom is a species of its own, and the others may have softer PAW files.", "The reference was calculated at its measured structure.", "The remaining notes are on the crystal's structure and ground state.", "r²SCAN can give a metal moments that are too large, or that the real one lacks, and can choose the wrong order."], "caution": "The crystal's structure or ground state is in some doubt; see the notes after the results.", "values": {"binding_energy_from_the_fermi_level_eV": 71.49, "binding_energy_shift_eV": 0.42, "initial_state_part_eV": 0.1, "screening_part_eV": 0.32, "counted_from": "the Fermi level", "reference_counted_from": "the Fermi level"}, "structure": {"cell": {"a": 2.71, "c": 3.572}, "sites": [["Ni", "1a", 0, 0, 0], ["Pt", "1d", 0.5, 0.5, 0.5]], "relaxed_in": "r²SCAN", "starting_structure": "a calculated one from the Materials Project"}, "ground_state": {"method": "r²SCAN", "program": "our DFT code", "energy_above_hull_meV_per_atom": 0, "magnetic_order": "ferromagnetic"}, "notes_on_the_results": {"notes": ["The spins were started in the crystal's ferromagnetic order. The reference, platinum, is calculated with no moments allowed, so any shift includes what the moments themselves do. The calculated moment on Pt, if it is real, would split the line into a multiplet. That is left out, since the level is averaged over both spins, so a spectrum's tallest peak may lie elsewhere. The hole changes its atom's valence moment from 0.4 to 0.1 μB. A real line then has satellites, and this is the energy of its best screened part.", "The remaining notes are on the crystal's structure and ground state.", "Learned potentials relaxed some other structures of this formula and put them higher, and DFT didn't calculate them, so one may still be lower."]}, "run_times": {"this_property": ["VASP, r²SCAN ground state with its core levels, 2 runs: 17 s (1 atom, 24×24×24 k-mesh) and 57 s (2 atoms, 7,514 k-points, spin-polarised) on 16 vCPUs (AMD EPYC).", "VASP, r²SCAN ΔSCF core-level binding energy from a ground state and a core-hole run, 2 runs: 4.8 min (27 atoms, 4×4×4 k-mesh) and 11 min (32 atoms, 75 k-points, spin-polarised) on 16 vCPUs (AMD EPYC).", "Together these used 4.5 vCPU-hours.", "Its runs, timed or not, include those on its reference."]}}